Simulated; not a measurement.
{"formula": "Fr2BiCuBr6", "space_group": "Fm-3m", "property": "refractive index and optical absorption", "method": {"name": "r²SCAN with spin–orbit coupling, by independent particles, with the shift that would give HSE06's gap without the coupling, and without excitons, local fields or phonons", "program": "dft", "known_error": "In our tests it missed 15 measured gaps of compounds of Tl, Pb or Bi by 0.4 eV on average, mostly too low, and eight refractive indices were 4% too high."}, "notes": ["Each transition is smeared by 0.1 eV, which limits how well an onset is placed.", "The remaining notes are on the crystal's structure and ground state.", "Nearly all the compounds of Fr from which the hull is built are copies of like elements' compounds, so a missing competing phase is likelier than usual.", "r²SCAN binds monovalent Cu in halides too weakly against divalent Cu and the metal, by 0.3 to 0.5 eV for each Cu atom in our tests against measurement. So it makes the real CuCl, CuBr and CuI unstable, and halides with less Cu too stable.", "r²SCAN+rVV10 puts Cu's and Ag's filled d levels too high, so such a compound's gap is typically 1 to 2 eV too narrow, and can close.", "With spin–orbit coupling a gap in r²SCAN+rVV10 is usually too narrow, so it needn't be nearer the real one than the gap without."], "caution": "Some of these results are doubtful; see the notes after them.", "structure": {"cell": {"a": 10.997}, "sites": [["Fr", "8c", 0.25, 0.25, 0.25], ["Bi", "4a", 0, 0, 0], ["Cu", "4b", 0.5, 0.5, 0.5], ["Br", "24e", 0.2607, 0, 0]], "relaxed_in": "r²SCAN+rVV10", "starting_structure": "a guess, made by putting other elements into another crystal's structure, with its cell estimated from like compounds, by learned potentials and a fit to DFT's volumes"}, "values": {"refractive_index_at_long_wavelengths": 2.4, "electronic_permittivity": 5.78, "refractive_index_at_589_nm": 3.04, "abbe_number": null, "onset_of_direct_absorption_at_1_per_μm_eV": 2.19, "onset_above_band_gap_eV": 0.7, "onset_of_direct_absorption_at_10_per_μm_eV": 2.4, "direct_absorption_at_589_nm_per_μm": 0, "efficiency_of_an_ideal_solar_cell_0.5_μm_thick_by_direct_absorption_percent": 11.3}, "ground_state": {"method": "r²SCAN+rVV10", "program": "dft", "energy_above_hull_meV_per_atom": 13, "magnetic_order": "none"}, "notes_on_the_results": {"notes": ["Every transition is moved up by 1.07 eV, which without the coupling would make the least direct gap 2.81 eV, as in HSE06. The coupling narrows r²SCAN's least direct gap by 0.62 eV, to 1.12 eV, which the shift makes 2.19 eV. It narrows r²SCAN's band gap by 0.14 eV, and the same change turns the 1.62 eV in HSE06 into 1.49 eV.", "Up to 9 eV, the mean ε₂, smoothed by 0.1 eV, has peaks of 14 at 2.7 eV, 6.2 at 4.2 eV, 3.3 at 5.7 eV and 2.3 at 7.3 eV.", "The index rises by 1.2849 from 656 to 486 nm, for an Abbe number of 1.6, which doesn't count, since the crystal absorbs at or near those wavelengths.", "Sunlight (AM1.5G) offers 29.5 mA/cm² above the band gap of 1.49 eV, of which a film 500 nm thick on a mirror, with no reflection at its front, absorbs 10.6 by direct transitions. With only the radiative loss of a perfect absorber with that gap, a film's efficiency would be 11.3%. With so indirect a gap a real film also absorbs with a phonon's help, as silicon does, and could be far more efficient.", "Without the coupling, by the same functional and shift, absorption would reach 1 per μm at 2.81 eV, which is 1.19 eV above its band gap of 1.62 eV; the index at 589 nm would be 2.55; a film's efficiency would be 3.6%.", "HSE06's own gap with the coupling is 1.34 eV, where this spectrum takes 1.49."]}, "run_times": {"this_property": ["r²SCAN single point, 2 runs (10 atoms): 14 s (3×3×3 k-mesh) and 14 s (5×5×5 k-mesh) on 4 vCPUs (Intel Xeon).", "r²SCAN single point with band energies, 2 runs (10 atoms, 3×3×3 k-mesh): 11 s (bands at 6 k-points) and 22 s (bands at 22 k-points) on 4 vCPUs (Intel Xeon).", "HSE06 single point (10 atoms, 4×4×4 k-mesh): 9 s on 16 vCPUs (AMD EPYC).", "r²SCAN+SOC single point with band energies (10 atoms, 3×3×3 k-mesh, with a search for the band edges over many further k-points): 37 s on 16 vCPUs (AMD EPYC).", "r²SCAN+SOC single point with independent-particle optics (10 atoms, 5×5×5 k-mesh, 25×25×25 k-mesh for the optics, 116 empty bands): 43 min on 32 vCPUs (Intel Xeon).", "r²SCAN single point with independent-particle optics (10 atoms, 5×5×5 k-mesh, 25×25×25 k-mesh for the optics, 58 empty bands): 4.5 min on 16 vCPUs (Intel Xeon).", "r²SCAN single point with independent-particle optics (10 atoms, 4×4×4 k-mesh, 58 empty bands, k·p interpolation between the k-points): 2.1 min on 4 vCPUs (Intel Xeon).", "Together these used 25 vCPU-hours."]}}